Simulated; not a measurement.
{"formula": "CaTa2O6", "space_group": "Pnma", "property": "the electronic and static permittivities, Born charges and optical vibrations at Γ", "method": {"name": "the dielectric response, starting from the crystal as relaxed in B3LYP", "program": "our DFT code", "run_in": "B3LYP", "by_quantity": ["birefringence: B3LYP, of the electrons alone, at long wavelengths; in size", "refractive index: B3LYP, of the electrons alone, at long wavelengths"], "in_general": "Perturbation theory gives the electronic permittivity and, except in most magnets, the Born charges. Where it can't take the ground state's functional, another stands in. Harmonic vibrations give the ions' part. Against measurements, r²SCAN's electronic permittivity was typically 5% off (HSE06's 2%), at worst 31% high or 66% low, and the top frequency 3%. Across 120 crystals, r²SCAN's static permittivity was typically 4% off below 20, and 21% above. Our DFT code gives the electrons' response and force constants. A repeat uses VASP. Our own scripts take slopes where runs give only forces or Berry phases, impose symmetry and sum rules, find the modes, and apply Gonze and Lee's formulas.", "caveats": ["Our DFT code calculated the response to a field and the vibrations at Γ by perturbation theory in B3LYP, for the relaxed crystal. The force constants come from a coarser k-mesh than usual, and are corrected by the change that r²SCAN shows between the two. The field's k-mesh was a little too coarse. So the response is corrected by two thirds of the change that r²SCAN shows from that mesh to a converged one, since HSE06's electronic permittivity changed by about that share in our tests."]}, "structure": {"cell": {"a": 11.213, "b": 7.559, "c": 5.423}, "sites": [["Ca", "4c", 0.0397, 0.25, 0.0413], ["Ta", "8d", 0.1412, 0.5054, 0.5348], ["O", "4c", 0.1436, 0.25, 0.4476], ["O", "4c", 0.3773, 0.25, 0.1561], ["O", "8d", 0.023, 0.5391, 0.272], ["O", "8d", 0.2146, 0.0586, 0.8632]], "relaxed_in": "B3LYP", "starting_structure": "a measured one from the Crystallography Open Database"}, "values": {"electronic_permittivity": 4.27, "static_permittivity": 44.7, "refractive_index": 2.067, "birefringence": 0.162, "lowest_optical_vibration_at_Γ_in_cm⁻¹": 46, "highest_vibration_at_Γ_without_the_longitudinal_shift_in_cm⁻¹": 905, "highest_vibration_at_Γ_with_the_longitudinal_shift_in_cm⁻¹": 905}, "notes_on_the_results": {"notes": ["Our DFT code calculated the response to a field and the vibrations at Γ by perturbation theory in B3LYP, for the relaxed crystal. The force constants come from a coarser k-mesh than usual, and are corrected by the change that r²SCAN shows between the two. The field's k-mesh was a little too coarse. So the response is corrected by two thirds of the change that r²SCAN shows from that mesh to a converged one, since HSE06's electronic permittivity changed by about that share in our tests. Uncorrected, its mean is 4.23.", "Electronic permittivity ε∞, with the ions held: 4.37 along a, 4.55 along b and 3.89 along c, with a mean of 4.27. Well below the gap and above the vibrations, the mean gives a refractive index of 2.067, and the birefringence is 0.162.", "Born charges in e, as means over directions: Ca +2.60 (principal values +2.27, +2.40 and +3.13), Ta +6.87 (principal values +5.40, +7.36 and +7.86), O1 −2.91 (principal values −5.88, −1.59 and −1.25), O2 −2.88 (principal values −5.57, −1.75 and −1.33), O3 −2.54 (principal values −3.72, −2.22 and −1.70), O4 −2.74 (principal values −5.29, −1.73 and −1.19).", "Static permittivity, with the ions free and the cell held: 44.7 along a, 72.8 along b and 16.5 along c, with a mean of 44.7. Of the 40.4 that the ions add to the mean, 15.0 comes from the vibration at 119 cm⁻¹ (kinetic energy 60% Ta and 33% O), 5.92 from that at 196 cm⁻¹ (67% O and 24% Ca) and 5.89 from that at 200 cm⁻¹ (57% O, 23% Ca and 20% Ta). The lowest vibration that adds 0.1 or more is at 106 cm⁻¹ (62% Ta, 22% O and 16% Ca), and adds 4.57. The polar vibrations' mean frequency, weighted by what each adds and taken over inverse squares, is 147 cm⁻¹.", "Optical vibrations at Γ, without the longitudinal shift, run from 46 to 905 cm⁻¹, and number 105. The lowest one's kinetic energy is 93% Ta, and the highest one's 99% O. With the field that a long polar wave brings, the polar vibrations reach 891 cm⁻¹ at most, so the highest frequency is still the 905 of one that isn't polar."]}, "run_times": {"this_calculation": ["Our DFT code, B3LYP DFPT Γ-point phonons with their ground state (36 atoms, 12 k-points): 23 min on 32 vCPUs (AMD EPYC).", "Our DFT code, r²SCAN DFPT Γ-point phonons with their ground state, 2 runs (36 atoms): 7.7 min (12 k-points) and 16 min (24 k-points) on 16 vCPUs (Intel Xeon).", "Our DFT code, B3LYP single point (36 atoms, 8 k-points): 74 s on 16 vCPUs (Intel Xeon).", "Our DFT code, B3LYP DFPT permittivity and Born charges with their ground state (36 atoms, 8 k-points): 9.0 min on 16 vCPUs (AMD EPYC).", "Our DFT code, r²SCAN DFPT permittivity and Born charges with their ground state, 2 runs (36 atoms): 1.9 min (8 k-points) and 2.7 min (24 k-points, 128-point k-mesh for the field's response in a reduced basis) on 16 vCPUs.", "Together these used 23 vCPU-hours."]}}